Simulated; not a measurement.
{"formula": "Cu8O7", "space_group": "I-4m2", "property": "electric field gradients and quadrupole couplings", "method": {"name": "r²SCAN+U (U = 3 eV on Cu)", "program": "dft", "known_error": "In our tests on 74 crystals, none a known magnet or with a U, 83 quadrupole couplings lay typically 10% from the measured ones, but small ones can be far off, and in four salts with nearly degenerate d orbitals Fe's Mössbauer splittings were mostly 1.6 to 3 times too large."}, "notes": ["The gradients are for atoms at rest. Vzz is the tensor's principal value of largest size. A coupling is the size of eQVzz/h, for the isotope's tabulated quadrupole moment Q (Stone, IAEA, INDC(NDS)-0833, 2021). A site's number counts its element's sites in the structure's order.", "The remaining notes are on the crystal's structure and ground state.", "r²SCAN+U can choose the wrong magnetic order, or give one to a crystal that really has none."], "caution": "Some of these results are doubtful; see the notes after them.", "values": {"sites": {"Cu1": {"Vzz_1e21_V_per_m2": -4.13, "asymmetry": 0.65, "Vzz_axis": "towards a neighbouring O", "isotope": "63Cu", "quadrupole_coupling_size_MHz": 22.0, "highest_NQR_line_MHz": 11.7}, "Cu2": {"Vzz_1e21_V_per_m2": -5.04, "asymmetry": 0.48, "Vzz_axis": "at right angles to c", "isotope": "63Cu", "quadrupole_coupling_size_MHz": 26.8, "highest_NQR_line_MHz": 13.9}, "O1": {"Vzz_1e21_V_per_m2": 2.52, "asymmetry": 0.08, "isotope": "17O", "quadrupole_coupling_size_MHz": 1.56, "highest_NQR_line_MHz": 0.467}, "O2": {"Vzz_1e21_V_per_m2": 1.29, "asymmetry": 0.47, "isotope": "17O", "quadrupole_coupling_size_MHz": 0.798, "highest_NQR_line_MHz": 0.23}, "O3": {"Vzz_1e21_V_per_m2": 2.4, "asymmetry": 0.44, "isotope": "17O", "quadrupole_coupling_size_MHz": 1.48, "highest_NQR_line_MHz": 0.43}, "O4": {"Vzz_1e21_V_per_m2": -2.15, "asymmetry": 0.83, "isotope": "17O", "quadrupole_coupling_size_MHz": 1.33, "highest_NQR_line_MHz": 0.361}, "O5": {"Vzz_1e21_V_per_m2": 4.16, "asymmetry": 0.34, "isotope": "17O", "quadrupole_coupling_size_MHz": 2.57, "highest_NQR_line_MHz": 0.755}}}, "structure": {"cell": {"a": 5.762, "c": 10.156}, "sites": [["Cu", "8i", 0.2537, 0, 0.1338], ["Cu", "8i", 0.2533, 0, 0.621], ["O", "2a", 0, 0, 0], ["O", "2b", 0, 0, 0.5], ["O", "2c", 0, 0.5, 0.25], ["O", "4e", 0, 0, 0.2535], ["O", "4f", 0, 0.5, 0.5134]], "relaxed_in": "r²SCAN+U (U = 3 eV on Cu)", "starting_structure": "a calculated one from the Alexandria database"}, "ground_state": {"method": "r²SCAN+U", "program": "dft", "energy_above_hull_meV_per_atom": 98, "magnetic_order": "ferrimagnetic", "kind_of_order_is_decided_in_this_method": false}, "notes_on_the_results": {"notes": ["By Löwdin's projections, Cu1's d orbitals hold 9.56 electrons, and dxy + dx²−y² − (dxz + dyz)/2 − dz² is +0.28, with z along the axis of Vzz; Cu2's d orbitals hold 9.31 electrons, and dxy + dx²−y² − (dxz + dyz)/2 − dz² is −0.56, with z along the axis of Vzz. These counts move charge from anions to cations, so they compare only between sites with like neighbours, and to about 0.03 electron. A positive imbalance makes Vzz more positive, but uneven p orbitals, which aren't counted, often outweigh it.", "At O1, O2, O3, O4 and O5, a coarser mesh of k-points may change the gradient by up to a quarter, or by 0.04 × 10²¹ V/m² where it is small.", "The gradients are those of the magnetic state, whose order, uneven filling of the orbitals or slight distortion can give a site a gradient or an asymmetry that the structure's symmetry forbids. Where it makes a site's atoms differ, the largest is given. Vzz runs from −4.13 to −3.30 at Cu1, from −5.04 to −4.72 at Cu2, from −2.15 to +2.10 at O4 and from +3.61 to +4.16 at O5. An NQR line leaves out the hyperfine field of that order, which would split it.", "Where the asymmetry is near 1, Vzz's sign and axis say little.", "The remaining notes are on the crystal's structure and ground state.", "Another structure of this formula, one from the Materials Project in space group Cm, lies 10 meV per atom below the crystal.", "In its magnetic order, a distortion strains the crystal by up to 2.5% and shifts atoms by up to 0.07 Å, which is averaged out in the structure that is given.", "The electrons with a U may settle in several states, and this is the lowest that a search found in this cell.", "The crystal comes out as a metal with its U, which suits insulators: a U favours moments, and an order of charges or orbitals that would open a gap can be missed."]}, "run_times": {"this_property": ["r²SCAN+U single point with electric field gradients, 2 runs (15 atoms, spin-polarised): 1.7 min (567 k-points) and 3.4 min (1,188 k-points) on 16 vCPUs (AMD EPYC).", "r²SCAN+U single point (15 atoms, 600 k-points, spin-polarised): 2.1 min on 16 vCPUs (AMD EPYC).", "Together these used 1.9 vCPU-hours."]}}